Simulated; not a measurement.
{"formula": "Fe2CoGa", "space_group": "F-43m", "property": "magnetic order and moments", "units": {"net spin moment": "μB per formula unit", "spin moment of Fe": "μB", "spin moment of Co": "μB"}, "notes": ["An atom's calculated moment is the spin within a sphere whose radius is about 0.4 of its shortest bond. That isn't what is measured: in an ionic crystal it leaves out part of the ion's spin, a tenth in one test. So no difference from a measured moment is worked out.", "A ground state's magnetic order is among collinear orders.", "A ground state's net spin moment is of the spins alone.", "A ground state's spin moment of Fe is of the spin within an atomic sphere.", "A ground state's spin moment of Co is of the spin within an atomic sphere.", "A hybrid's magnetic order is among a few collinear orders from r²SCAN's search.", "The starting structure is a calculated one from the Materials Project, with 4 atoms in the primitive cell.", "Each ground state has the lowest of a few collinear magnetic orders, which needn't be the real crystal's.", "A method without structure_from relaxed the crystal itself. Its time sums all of its runs on this crystal, with any search of magnetic orders. A method with structure_from starts from that ground state, whose runs its time leaves out, and so does one with relaxed_again_from, which then relaxes the crystal by its own method. Runs on elements and free atoms, which many crystals share, are mostly left out too. Machines differ, so like runs' times can differ severalfold. K-points are counted before symmetry."], "calculated": {"the local density approximation": [{"method": "LDA", "program": "our DFT code", "values": {"magnetic order": "ferromagnetic", "net spin moment": 4.72, "spin moment of Fe": 2.44, "spin moment of Co": 0.99}, "vCPU_hours": 0.89, "longest_run": "Our DFT code, LDA single point (8 atoms, 512 k-points, spin-polarised, light settings): 72 s on 4 vCPUs (Intel Xeon)"}], "GGAs": [{"method": "AM05", "program": "VASP 6.6.1", "values": {"magnetic order": "ferromagnetic", "net spin moment": 4.99, "spin moment of Fe": 2.54, "spin moment of Co": 1.04}}, {"method": "BLYP", "program": "our DFT code", "values": {"magnetic order": "ferromagnetic", "net spin moment": 5.45, "spin moment of Fe": 2.57, "spin moment of Co": 1.18}, "vCPU_hours": 0.6, "longest_run": "Our DFT code, BLYP single point (4 atoms, 9×9×9 k-mesh, spin-polarised, light settings): 79 s on 4 vCPUs (Intel Xeon)"}, {"method": "PBE", "program": "VASP 6.6.1", "values": {"magnetic order": "ferromagnetic", "net spin moment": 5.3, "spin moment of Fe": 2.56, "spin moment of Co": 1.15}}, {"method": "PBE", "program": "our DFT code", "values": {"magnetic order": "ferromagnetic", "net spin moment": 5.33, "spin moment of Fe": 2.57, "spin moment of Co": 1.16}, "vCPU_hours": 2.3, "longest_run": "Our DFT code, PBE single point (16 atoms, 216 k-points, spin-polarised, light settings): 6.0 min on 16 vCPUs (Intel Xeon)"}, {"method": "PBEsol", "program": "our DFT code", "values": {"magnetic order": "ferromagnetic", "net spin moment": 4.97, "spin moment of Fe": 2.53, "spin moment of Co": 1.05}, "vCPU_hours": 1.3, "longest_run": "Our DFT code, PBEsol single point (8 atoms, 512 k-points, spin-polarised, light settings): 5.6 min on 4 vCPUs (AMD EPYC)"}, {"method": "PBEsol", "program": "VASP 6.6.1", "values": {"magnetic order": "ferromagnetic", "net spin moment": 4.98, "spin moment of Fe": 2.53, "spin moment of Co": 1.05}}, {"method": "revPBE", "program": "our DFT code", "values": {"magnetic order": "ferromagnetic", "net spin moment": 5.57, "spin moment of Fe": 2.6, "spin moment of Co": 1.23}, "vCPU_hours": 0.53, "longest_run": "Our DFT code, revPBE single point (16 atoms, 216 k-points, spin-polarised, light settings): 64 s on 4 vCPUs (Intel Xeon)"}, {"method": "RPBE", "program": "our DFT code", "values": {"magnetic order": "ferromagnetic", "net spin moment": 5.66, "spin moment of Fe": 2.62, "spin moment of Co": 1.26}, "vCPU_hours": 0.6, "longest_run": "Our DFT code, RPBE single point (16 atoms, 216 k-points, spin-polarised, light settings): 66 s on 4 vCPUs (Intel Xeon)"}], "GGAs with dispersion forces": [{"method": "BEEF-vdW", "program": "VASP 6.6.1", "values": {"magnetic order": "ferromagnetic", "net spin moment": 5.75, "spin moment of Fe": 2.64, "spin moment of Co": 1.3}}, {"method": "optB86b-vdW", "program": "VASP 6.6.1", "values": {"magnetic order": "ferromagnetic", "net spin moment": 5.11, "spin moment of Fe": 2.56, "spin moment of Co": 1.07}}, {"method": "optB88-vdW", "program": "VASP 6.6.1", "values": {"magnetic order": "ferromagnetic", "net spin moment": 5.13, "spin moment of Fe": 2.56, "spin moment of Co": 1.07}}, {"method": "PBE+D3", "program": "our DFT code", "values": {"magnetic order": "ferromagnetic", "net spin moment": 5.05, "spin moment of Fe": 2.54, "spin moment of Co": 1.07}, "vCPU_hours": 1.3, "longest_run": "Our DFT code, PBE+D3 single point (8 atoms, 432 k-points, spin-polarised, light settings): 4.0 min on 4 vCPUs (Intel Xeon)"}, {"method": "rev-vdW-DF2", "program": "VASP 6.6.1", "values": {"magnetic order": "ferromagnetic", "net spin moment": 5.09, "spin moment of Fe": 2.56, "spin moment of Co": 1.07}}, {"method": "revPBE+D3", "program": "our DFT code", "values": {"magnetic order": "ferromagnetic", "net spin moment": 5.07, "spin moment of Fe": 2.55, "spin moment of Co": 1.08}, "vCPU_hours": 1.5, "longest_run": "Our DFT code, revPBE+D3 single point (8 atoms, 512 k-points, spin-polarised, light settings): 5.3 min on 4 vCPUs (Intel Xeon)"}, {"method": "rVV10", "program": "VASP 6.6.1", "values": {"magnetic order": "ferromagnetic", "net spin moment": 5.1, "spin moment of Fe": 2.52, "spin moment of Co": 1.11}}, {"method": "vdW-DF-cx", "program": "VASP 6.6.1", "values": {"magnetic order": "ferromagnetic", "net spin moment": 5.06, "spin moment of Fe": 2.56, "spin moment of Co": 1.06}}, {"method": "vdW-DF2", "program": "VASP 6.6.1", "values": {"magnetic order": "ferromagnetic", "net spin moment": 5.41, "spin moment of Fe": 2.56, "spin moment of Co": 1.17}}, {"method": "vdW-DF3-opt2", "program": "VASP 6.6.1", "values": {"magnetic order": "ferromagnetic", "net spin moment": 5.06, "spin moment of Fe": 2.55, "spin moment of Co": 1.06}}], "meta-GGAs": [{"method": "LAK", "program": "VASP 6.6.1", "values": {"magnetic order": "ferromagnetic", "net spin moment": 7.13, "spin moment of Fe": 3.0, "spin moment of Co": 1.86}}, {"method": "MS2", "program": "VASP 6.6.1", "qualified_as": {"net spin moment": "in its own antiferromagnetic order"}, "notes": ["In our tests on magnetic metals, MS2's runs in VASP on one structure settled in states up to 0.17 eV per atom apart."], "values": {"magnetic order": "antiferromagnetic", "net spin moment": 0.0, "spin moment of Fe": 2.52, "spin moment of Co": 1.23}}, {"method": "OFR2", "program": "VASP 6.6.1", "values": {"magnetic order": "ferromagnetic", "net spin moment": 5.35, "spin moment of Fe": 2.57, "spin moment of Co": 1.18}}, {"method": "revTPSS", "program": "VASP 6.6.1", "values": {"magnetic order": "ferromagnetic", "net spin moment": 5.21, "spin moment of Fe": 2.56, "spin moment of Co": 1.12}}, {"method": "r²SCAN", "program": "our DFT code", "notes": ["In our tests r²SCAN made most magnetic metals' net moments too large, a few by over half. A weak moment can be several times too large, and even a large one may not be real."], "values": {"magnetic order": "ferromagnetic", "net spin moment": 6.42, "spin moment of Fe": 2.79, "spin moment of Co": 1.54}, "vCPU_hours": 1.3, "longest_run": "Our DFT code, r²SCAN single point (8 atoms, 432 k-points, spin-polarised, light settings): 2.5 min on 4 vCPUs (Intel Xeon)"}, {"method": "r²SCAN", "program": "VASP 6.6.1", "notes": ["In our tests r²SCAN made most magnetic metals' net moments too large, a few by over half. A weak moment can be several times too large, and even a large one may not be real."], "values": {"magnetic order": "ferromagnetic", "net spin moment": 6.43, "spin moment of Fe": 2.79, "spin moment of Co": 1.55}}, {"method": "r²SCAN+D3", "program": "our DFT code", "notes": ["In our tests, without D3, r²SCAN made most magnetic metals' net moments too large, a few by over half. A weak moment can be several times too large, and even a large one may not be real."], "values": {"magnetic order": "ferromagnetic", "net spin moment": 6.34, "spin moment of Fe": 2.77, "spin moment of Co": 1.52}, "vCPU_hours": 1.7, "longest_run": "Our DFT code, r²SCAN+D3 single point (8 atoms, 432 k-points, spin-polarised, light settings): 4.5 min on 4 vCPUs (Intel Xeon)"}, {"method": "r²SCAN+D4", "program": "our DFT code", "notes": ["In our tests, without D4, r²SCAN made most magnetic metals' net moments too large, a few by over half. A weak moment can be several times too large, and even a large one may not be real."], "values": {"magnetic order": "ferromagnetic", "net spin moment": 6.37, "spin moment of Fe": 2.77, "spin moment of Co": 1.53}, "vCPU_hours": 1.6, "longest_run": "Our DFT code, r²SCAN+D4 single point (8 atoms, 432 k-points, spin-polarised, light settings): 4.5 min on 4 vCPUs (Intel Xeon)"}, {"method": "r²SCAN+rVV10", "program": "our DFT code", "notes": ["In our tests, without rVV10, r²SCAN made most magnetic metals' net moments too large, a few by over half. A weak moment can be several times too large, and even a large one may not be real."], "values": {"magnetic order": "ferromagnetic", "net spin moment": 6.37, "spin moment of Fe": 2.77, "spin moment of Co": 1.53}, "vCPU_hours": 1.4, "longest_run": "Our DFT code, r²SCAN+rVV10 single point (8 atoms, 432 k-points, spin-polarised, light settings): 2.7 min on 4 vCPUs (Intel Xeon)"}], "hybrid functionals": [{"method": "B3LYP", "program": "our DFT code", "qualified_as": {"magnetic order": "its energy against the other sort of order wasn't established"}, "values": {"magnetic order": "ferromagnetic", "net spin moment": 7.13, "spin moment of Fe": 2.99, "spin moment of Co": 1.75}, "vCPU_hours": 18, "longest_run": "Our DFT code, B3LYP relaxation (8 atoms, 256 k-points, spin-polarised, 7 steps): 22 min on 16 vCPUs (AMD EPYC)"}, {"method": "HSE06", "program": "our DFT code", "qualified_as": {"magnetic order": "its energy against the other sort of order wasn't established", "net spin moment": "in its own antiferromagnetic order"}, "values": {"magnetic order": "antiferromagnetic", "net spin moment": 0.0, "spin moment of Fe": 3.23, "spin moment of Co": 1.9}, "vCPU_hours": 11, "longest_run": "Our DFT code, HSE06 relaxation (8 atoms, 256 k-points, spin-polarised, 8 steps): 18 min on 16 vCPUs (AMD EPYC)", "notes_on_the_results": {"notes": ["Its relaxed structure has space group R3m."]}}, {"method": "HSE06+D3", "program": "our DFT code", "qualified_as": {"magnetic order": "its energy against the other sort of order wasn't established"}, "values": {"magnetic order": "ferromagnetic", "net spin moment": 7.16, "spin moment of Fe": 3.02, "spin moment of Co": 1.79}, "vCPU_hours": 8.1, "longest_run": "Our DFT code, HSE06+D3 relaxation (8 atoms, 256 k-points, spin-polarised, 7 steps): 13 min on 16 vCPUs (AMD EPYC)"}, {"method": "HSEsol", "program": "our DFT code", "notes": ["In a magnetic alloy or element, HSEsol has several states of the d orbitals, and one of lower symmetry may lie below this one. In our tests in HSE06 one did in four of eight such metals, by 0.04 to 0.21 eV per atom. Opposed spins can themselves lower the symmetry and reach such a state, so the difference between the two orders may be off by as much."], "values": {"magnetic order": "ferromagnetic", "net spin moment": 7.14, "spin moment of Fe": 3.02, "spin moment of Co": 1.78}, "vCPU_hours": 9.6, "longest_run": "Our DFT code, HSEsol relaxation (8 atoms, 256 k-points, spin-polarised, 7 steps): 15 min on 16 vCPUs (AMD EPYC)"}, {"method": "PBE0", "program": "our DFT code", "qualified_as": {"magnetic order": "its energy against the other sort of order wasn't established", "net spin moment": "in its own antiferromagnetic order"}, "values": {"magnetic order": "antiferromagnetic", "net spin moment": 0.0, "spin moment of Fe": 3.24, "spin moment of Co": 1.9}, "vCPU_hours": 19, "longest_run": "Our DFT code, PBE0 relaxation (8 atoms, 256 k-points, spin-polarised, 8 steps): 29 min on 16 vCPUs (AMD EPYC)", "notes_on_the_results": {"notes": ["Its relaxed structure has space group R3m."]}}, {"method": "r²SCAN0", "program": "our DFT code", "qualified_as": {"magnetic order": "undecided", "net spin moment": "in its own antiferromagnetic order"}, "notes": ["In a magnetic alloy or element, r²SCAN0 has several states of the d orbitals, and one of lower symmetry may lie below this one. In our tests in HSE06 one did in four of eight such metals, by 0.04 to 0.21 eV per atom. Opposed spins can themselves lower the symmetry and reach such a state, so the difference between the two orders may be off by as much."], "values": {"magnetic order": "antiferromagnetic", "net spin moment": 0.0, "spin moment of Fe": 3.37, "spin moment of Co": 1.98}, "vCPU_hours": 19, "longest_run": "Our DFT code, r²SCAN0 relaxation (8 atoms, 256 k-points, spin-polarised, 9 steps): 28 min on 16 vCPUs (AMD EPYC)", "notes_on_the_results": {"notes": ["Its relaxed structure has space group R3m."]}}, {"method": "r²SCANh", "program": "our DFT code", "notes": ["In a magnetic alloy or element, r²SCANh has several states of the d orbitals, and one of lower symmetry may lie below this one. In our tests in HSE06 one did in four of eight such metals, by 0.04 to 0.21 eV per atom. Opposed spins can themselves lower the symmetry and reach such a state, so the difference between the two orders may be off by as much."], "values": {"magnetic order": "ferromagnetic", "net spin moment": 7.07, "spin moment of Fe": 2.98, "spin moment of Co": 1.78}, "vCPU_hours": 11, "longest_run": "Our DFT code, r²SCANh relaxation (8 atoms, 256 k-points, spin-polarised, 6 steps): 16 min on 16 vCPUs (Intel Xeon)"}]}, "without_a_value": [{"methods": ["PBE+U in our DFT code"], "why": "Our set-up doesn't run it: PBE+U's Hubbard U and elements' energies were fitted to oxides, and don't hold in an alloy."}, {"methods": ["SCAN in VASP"], "why": "Our set-up doesn't run it."}, {"methods": ["r²SCAN-L in VASP"], "why": "It gave no result. The electrons did not reach self-consistency."}]}